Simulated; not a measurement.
{"formula": "BaMo2F8", "space_group": "Immm", "property": "magnetic ordering temperature, exchange couplings and magnons", "method": {"name": "r²SCAN+U (U = 2.7 eV on Mo) fit to collinear orders' energies, with a classical Monte Carlo", "program": "The DFT code and UppASD 6.0.2", "known_error": "On oxides and fluorides with a U it was mostly too low, and came within a quarter of the measured ordering temperature for 7 of 9 in our first test but only 1 of 11 in a second, where it gave 0.1 to 2 times the measured one, and it was far too high for a ferromagnetic iodide."}, "notes": ["The couplings are from the energies of collinear orders, with the relaxed crystal held. 15 runs were made, in cells of up to 22 atoms. The k-meshes have 32 to 75 points.", "The Curie–Weiss temperature is much rougher than an ordering temperature, and can have the wrong sign where couplings compete.", "A coupling's neighbours are the number of such pairs that an atom of its first site has, on average.", "With the same couplings, quantum spins S would have mean-field and Curie–Weiss temperatures (S + 1)/S times as large as these classical ones.", "With a U the couplings and magnons may still be too strong. Classical spins order too low, which can hide that in the temperature.", "The remaining notes are on the crystal's structure and ground state.", "The gap in r²SCAN+U may be too narrow, but a U on Mo or W can also open a gap in a crystal that is really a metal.", "r²SCAN+U can choose the wrong magnetic order, or give one to a crystal that really has none."], "caution": "Some of these results are doubtful; see the notes after them.", "values": {"neel_temperature_K": null, "mean_field_temperature_K": 104, "curie_weiss_temperature_K": -75, "model_keeps_the_order": true, "magnon_bandwidth_meV": 21, "fastest_magnon_speed_km_per_s": 9.6, "mean_spins_with_what_they_induce_μB": {"Mo": 3.0}, "chief_couplings": [{"pair": "Mo–Mo", "distance_Å": 3.37, "neighbours": 1, "spins": "parallel", "J_meV": 4.0}, {"pair": "Mo–Mo", "distance_Å": 4.13, "neighbours": 2, "spins": "opposed", "J_meV": -11.4}, {"pair": "Mo–Mo", "distance_Å": 4.8, "neighbours": 4, "spins": "half opposed", "J_meV": -0.15}, {"pair": "Mo–Mo", "distance_Å": 5.33, "neighbours": 2, "spins": "opposed", "J_meV": 0.03}, {"pair": "Mo–Mo", "distance_Å": 6.14, "neighbours": 1, "spins": "opposed", "J_meV": -0.13}, {"pair": "Mo–Mo", "distance_Å": 6.62, "neighbours": 8, "spins": "half opposed", "J_meV": 0.01}, {"pair": "Mo–Mo", "distance_Å": 7.4, "neighbours": 2, "spins": "parallel", "J_meV": -0.01}]}, "structure": {"cell": {"a": 4.125, "b": 8.226, "c": 9.511}, "sites": [["Ba", "2a", 0, 0, 0], ["Mo", "4j", 0.5, 0, 0.3227], ["F", "4g", 0, 0.3431, 0], ["F", "4i", 0, 0, 0.3099], ["F", "8l", 0, 0.3472, 0.3434]], "relaxed_in": "r²SCAN+U (U = 2.7 eV on Mo)", "starting_structure": "a calculated one from the Alexandria database"}, "ground_state": {"method": "r²SCAN+U", "program": "dft", "energy_above_hull_meV_per_atom": 43, "magnetic_order": "antiferromagnetic"}, "notes_on_the_results": {"notes": ["They are fitted to E = −Σ J e·e over pairs of unit vectors, so a positive J favours parallel spins. There are 7 couplings, out to 7.4 Å, which take in those of longer bonds. The fit misses the energies by 0.00 meV per spin, where those energies span 27 meV per spin.", "All of one atom's couplings add up to: Mo +26.9 meV. In such a sum each counts as positive where it favours this order. In the model, parallel spins lie 23 meV per spin above this order, with the structure held.", "In the model this order is stable against every small turn, so no spiral, canting or other order lies lower.", "In a classical Monte Carlo (UppASD) it orders at 12 K, against 104 K in mean field. Its couplings of over a twentieth of the strongest join the spins only into chains. The Monte Carlo's figure then rests on what little holds the order together, and on the shape of the sample that was simulated, so it isn't given as a value. Whether and where the real crystal orders would also depend on quantum fluctuations and on the anisotropy, which is left out.", "The magnons are from linear spin-wave theory without anisotropy. The long waves' speed in the slowest direction couldn't be settled.", "The remaining notes are on the crystal's structure and ground state.", "The crystal's relaxation began in space group C2/m with 11 atoms in the primitive cell, and ended within 0.03 Å of the higher symmetry of space group Immm.", "A U works against bonds between atoms of Mo or W, and favours moments in their place. In this crystal, atoms of Mo or W have moments, and their polyhedra share edges or faces. Not all such neighbours really bond. But if these do, their moments, their couplings and the gap may be false, and a form with shorter bonds may be more stable."]}, "run_times": {"this_property": ["r²SCAN+U single point, 6 runs (22 atoms, 36 k-points, spin-polarised): 9 to 13 s each on 16 vCPUs (AMD EPYC), summing to 67 s.", "r²SCAN+U single point, 9 runs (spin-polarised): from 15 s (11 atoms, 75 k-points) to 42 s (22 atoms, 36 k-points) on 4 vCPUs (AMD EPYC), summing to 3.4 min.", "UppASD, classical Heisenberg Monte Carlo temperature scan with the model's ground state and spin waves (4 spins and 40 couplings per cell, supercells of some thousands of spins): 44 s on 16 vCPUs (AMD EPYC).", "Together these used 43 vCPU-minutes."]}}